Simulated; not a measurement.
{"formula": "C10H11Cl4GaN2", "space_group": "Cmc2_1", "property": "Bader charges", "method": {"name": "r²SCAN+rVV10, with Bader's analysis of the density", "program": "our DFT code", "known_error": "In our tests on over 100 crystals, our DFT code's and VASP's mean charges of an element differed by 0.01 e in the median, and by about 0.3 e at most, in perchlorates, where our DFT code's match a calculation with all the electrons."}, "notes": ["Sites are numbered by element in the order of the structure's list, and are given only where an element's atoms differ by 0.05 e or more.", "A Bader charge is not an oxidation state: in a salt it's usually smaller, and in an alloy it also counts how the atoms share the space.", "Our own script averages the atoms' charges, and gives any maximum of the density on a bond between two like atoms of a non-metal or metalloid to those atoms.", "The remaining notes are on the crystal's structure and ground state.", "In a crystal of molecules, the gap in r²SCAN+rVV10 was typically 35 to 45% narrower than by G₀W₀ in our tests."], "values": {"mean_charges_e": {"N": -1.36, "H": 0.14, "Ga": 1.65, "C": 0.2, "Cl": -0.63}, "charges_of_unlike_sites_e": {"H1": 0.08, "H2": 0.1, "H3": 0.55, "H4": 0.14, "H5": 0.08, "H6": 0.12, "H7": 0.09, "C1": -0.03, "C2": -0.01, "C3": 0.53, "C4": 0.49, "C5": 0.02, "C6": -0.02}, "mean_basin_volumes_Å3": {"N": 14.8, "H": 5.8, "Ga": 10.7, "C": 10.7, "Cl": 34.5}}, "structure": {"cell": {"a": 8.959, "b": 11.793, "c": 13.327}, "sites": [["N", "4a", 0, 0.1468, 0], ["N", "4a", 0, 0.1491, 0.2023], ["H", "4a", 0, 0.122, 0.7114], ["H", "4a", 0, 0.1396, 0.488], ["H", "4a", 0, 0.1511, 0.1205], ["H", "8b", 0.2306, 0.1482, 0.205], ["H", "8b", 0.2301, 0.1468, 0.993], ["H", "8b", 0.2401, 0.1409, 0.3929], ["H", "8b", 0.24, 0.1284, 0.8073], ["Ga", "4a", 0, 0.4816, 0.0496], ["C", "4a", 0, 0.1296, 0.7924], ["C", "4a", 0, 0.1428, 0.4068], ["C", "8b", 0.1283, 0.1425, 0.9489], ["C", "8b", 0.1309, 0.1474, 0.2509], ["C", "8b", 0.134, 0.1441, 0.3544], ["C", "8b", 0.1334, 0.1337, 0.8452], ["Cl", "4a", 0, 0.3459, 0.611], ["Cl", "4a", 0, 0.49, 0.8859], ["Cl", "8b", 0.2018, 0.3955, 0.1014]], "relaxed_in": "r²SCAN+rVV10", "starting_structure": "a measured one from the Crystallography Open Database"}, "ground_state": {"method": "r²SCAN+rVV10", "program": "our DFT code", "energy_above_hull_meV_per_atom": 172, "magnetic_order": "none"}, "run_times": {"this_property": ["Our DFT code, r²SCAN+rVV10 single point with Bader charges (56 atoms, 75 k-points): 51 s on 16 vCPUs (AMD EPYC)."]}}